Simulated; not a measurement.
{"series": "A molecule breaks one of a surface atom's bonds (the etchant: HCl; the proton's relay: none; the surface: amorphous SiO₂ with 1.4 free OH per nm²; the site: 1; the bond: to *O (a back bond); the atom's bonds to the solid: 3)", "what_changes": "the atom's end groups", "about": "These values are gathered from the members' own records, and the series may have further members that aren't given here. A pair of members is compared in the methods that have both. The methods disagree on it if two put it in opposite orders, each by more than any stated margin, and it's otherwise too close to tell if one is within that margin. Signs are counted likewise. A percentage is null where the mean size is within the margin. Agreement between methods doesn't show that they're right.", "quantities": [{"quantity": "the barrier from the lowest earlier minimum on the surface to the saddle, in eV", "methods_and_checks": [{"for": ["(OH)"], "about": "Plane-wave PAW DFT on slabs in VASP 6.6.1, with no zero-point terms. A learned potential proposed the structures, r²SCAN+rVV10 converged them, and any other method is a single point on those. Where 17 saddles from the same search were set against experiments, mostly for small molecules on silicon and metals, r²SCAN+rVV10's energy from the gas was off by 0.38 eV on average (70% of their mean size), and too low in 16. Against seven measured activation energies of eliminations from silanes, halodisilanes and germanes in the gas, r²SCAN+rVV10 with zero-point terms was off by 0.18 eV on average (8%), and missed our mark on the changes between like reactions (0.28 eV off, or about 100% of their mean size). On those molecules ωB97M-V (7%) and CCSD(T) (5%) met our marks. The highest step of one atom's removal didn't predict the measured activation energies of eight whole etches of Si and SiO₂, and missed our mark. Three of those, all by halogens or their atoms, had a stage for which no path to a stable product was found, and the other five were off by 0.8 eV on average (about 80%). These checks, and any counts of repeated searches, are from calculations in our DFT code, another code. The quickest 26 of 28 steps that were searched afresh in both codes had the same sort of outcome, though in one a search found only a part of the path. Their r²SCAN+rVV10 barriers and other energies differed by a mean 0.018 eV (under 2%), and by at most 0.05 eV but for two reaction energies (0.13 and 0.28 eV), whose searches probably found different products. The other 2 weren't compared. RPBE has no dispersion term, so can put a state that dispersion binds, as it does a large adsorbed molecule, far too high. The methods' agreement is therefore also counted without it."}, {"for": ["F"], "about": "Plane-wave PAW DFT on slabs in VASP 6.6.1, with no zero-point terms. A learned potential proposed the structures, r²SCAN+rVV10 converged them, and any other method is a single point on those. Where 17 saddles from the same search were set against experiments, mostly for small molecules on silicon and metals, r²SCAN+rVV10's energy from the gas was off by 0.38 eV on average (70% of their mean size), and too low in 16. Against seven measured activation energies of eliminations from silanes, halodisilanes and germanes in the gas, r²SCAN+rVV10 with zero-point terms was off by 0.18 eV on average (8%), and missed our mark on the changes between like reactions (0.28 eV off, or about 100% of their mean size). On those molecules ωB97M-V (7%) and CCSD(T) (5%) met our marks. The highest step of one atom's removal didn't predict the measured activation energies of eight whole etches of Si and SiO₂, and missed our mark. Three of those, all by halogens or their atoms, had a stage for which no path to a stable product was found, and the other five were off by 0.8 eV on average (about 80%). These checks, and any counts of repeated searches, are from calculations in our DFT code, another code. The quickest 26 of 28 steps that were searched afresh in both codes had the same sort of outcome, though in one a search found only a part of the path. Their r²SCAN+rVV10 barriers and other energies differed by a mean 0.018 eV (under 2%), and by at most 0.05 eV but for two reaction energies (0.13 and 0.28 eV), whose searches probably found different products. The other 2 weren't compared. RPBE has no dispersion term, so can put a state that dispersion binds, as it does a large adsorbed molecule, far too high. The methods' agreement is therefore also counted without it. A value “on a cluster” is a hybrid's on the slab, corrected to the named method on a cluster that is cut from it, and so isn't independent of that hybrid's."}], "members": [{"member": "(OH)", "note": "Its own record lists a doubt.", "r²SCAN+rVV10": 0.91, "HSE06-D3(BJ)": 0.94, "rev-vdW-DF2": 0.94, "RPBE": 0.75}, {"member": "F", "note": "Its own record lists a doubt. It counts from an adsorbed form off the path, in which the gas lies 5.2 Å from the nearest of the surface's reacting atoms, and 0.10 eV of it in r²SCAN+rVV10 is only the rise from there to the path's start.", "r²SCAN+rVV10": 0.88, "CCSD(T) on a cluster": 1.16, "HSE06-D3(BJ)": 0.97, "rev-vdW-DF2": 0.94, "RPBE": 1.29, "ωB97M-V on a cluster": 1.04}], "agreement": {"margin": 0.03, "all methods but RPBE and CCSD(T) on a cluster and ωB97M-V on a cluster": {"on_each_member's_sign": {"agree": 2, "disagree": 0}, "on_each_pair's_order": {"agree": 0, "disagree": 0, "too_close_to_tell": 1}}, "all methods": {"on_each_member's_sign": {"agree": 2, "disagree": 0}, "on_each_pair's_order": {"agree": 0, "disagree": 0, "too_close_to_tell": 1}}, "HSE06-D3(BJ) against r²SCAN+rVV10": {"on_each_member's_sign": {"agree": 2, "disagree": 0}, "on_each_pair's_order": {"agree": 0, "disagree": 0, "too_close_to_tell": 1}, "mean_difference": 0.06, "mean_absolute_difference_as_percent_of_the_mean_size": 6.7, "mean_absolute_difference_in_changes_between_members_as_percent_of_their_mean_size": 200.0}, "rev-vdW-DF2 against r²SCAN+rVV10": {"on_each_member's_sign": {"agree": 2, "disagree": 0}, "on_each_pair's_order": {"agree": 0, "disagree": 0, "too_close_to_tell": 1}, "mean_difference": 0.045, "mean_absolute_difference_as_percent_of_the_mean_size": 5.0, "mean_absolute_difference_in_changes_between_members_as_percent_of_their_mean_size": 100.0}, "RPBE against r²SCAN+rVV10": {"on_each_member's_sign": {"agree": 2, "disagree": 0}, "on_each_pair's_order": {"agree": 0, "disagree": 0, "too_close_to_tell": 1}, "mean_difference": 0.125, "mean_absolute_difference_as_percent_of_the_mean_size": 31.8, "mean_absolute_difference_in_changes_between_members_as_percent_of_their_mean_size": 1900.0}}}, {"quantity": "the largest rise on the whole way from the reactants to the products, any desorption included, in eV", "methods_and_checks": [{"for": ["(OH)"], "about": "Plane-wave PAW DFT on slabs in VASP 6.6.1, with no zero-point terms. A learned potential proposed the structures, r²SCAN+rVV10 converged them, and any other method is a single point on those. Where 17 saddles from the same search were set against experiments, mostly for small molecules on silicon and metals, r²SCAN+rVV10's energy from the gas was off by 0.38 eV on average (70% of their mean size), and too low in 16. Against seven measured activation energies of eliminations from silanes, halodisilanes and germanes in the gas, r²SCAN+rVV10 with zero-point terms was off by 0.18 eV on average (8%), and missed our mark on the changes between like reactions (0.28 eV off, or about 100% of their mean size). On those molecules ωB97M-V (7%) and CCSD(T) (5%) met our marks. The highest step of one atom's removal didn't predict the measured activation energies of eight whole etches of Si and SiO₂, and missed our mark. Three of those, all by halogens or their atoms, had a stage for which no path to a stable product was found, and the other five were off by 0.8 eV on average (about 80%). These checks, and any counts of repeated searches, are from calculations in our DFT code, another code. The quickest 26 of 28 steps that were searched afresh in both codes had the same sort of outcome, though in one a search found only a part of the path. Their r²SCAN+rVV10 barriers and other energies differed by a mean 0.018 eV (under 2%), and by at most 0.05 eV but for two reaction energies (0.13 and 0.28 eV), whose searches probably found different products. The other 2 weren't compared. RPBE has no dispersion term, so can put a state that dispersion binds, as it does a large adsorbed molecule, far too high. The methods' agreement is therefore also counted without it."}, {"for": ["F"], "about": "Plane-wave PAW DFT on slabs in VASP 6.6.1, with no zero-point terms. A learned potential proposed the structures, r²SCAN+rVV10 converged them, and any other method is a single point on those. Where 17 saddles from the same search were set against experiments, mostly for small molecules on silicon and metals, r²SCAN+rVV10's energy from the gas was off by 0.38 eV on average (70% of their mean size), and too low in 16. Against seven measured activation energies of eliminations from silanes, halodisilanes and germanes in the gas, r²SCAN+rVV10 with zero-point terms was off by 0.18 eV on average (8%), and missed our mark on the changes between like reactions (0.28 eV off, or about 100% of their mean size). On those molecules ωB97M-V (7%) and CCSD(T) (5%) met our marks. The highest step of one atom's removal didn't predict the measured activation energies of eight whole etches of Si and SiO₂, and missed our mark. Three of those, all by halogens or their atoms, had a stage for which no path to a stable product was found, and the other five were off by 0.8 eV on average (about 80%). These checks, and any counts of repeated searches, are from calculations in our DFT code, another code. The quickest 26 of 28 steps that were searched afresh in both codes had the same sort of outcome, though in one a search found only a part of the path. Their r²SCAN+rVV10 barriers and other energies differed by a mean 0.018 eV (under 2%), and by at most 0.05 eV but for two reaction energies (0.13 and 0.28 eV), whose searches probably found different products. The other 2 weren't compared. RPBE has no dispersion term, so can put a state that dispersion binds, as it does a large adsorbed molecule, far too high. The methods' agreement is therefore also counted without it. A value “on a cluster” is a hybrid's on the slab, corrected to the named method on a cluster that is cut from it, and so isn't independent of that hybrid's."}], "members": [{"member": "(OH)", "note": "Its own record lists a doubt.", "r²SCAN+rVV10": 0.91, "HSE06-D3(BJ)": 0.94, "rev-vdW-DF2": 0.94, "RPBE": 0.89}, {"member": "F", "note": "Its own record lists a doubt. It counts from an adsorbed form off the path, in which the gas lies 5.2 Å from the nearest of the surface's reacting atoms, and 0.10 eV of it in r²SCAN+rVV10 is only the rise from there to the path's start.", "r²SCAN+rVV10": 0.88, "CCSD(T) on a cluster": 1.16, "HSE06-D3(BJ)": 0.97, "rev-vdW-DF2": 0.94, "RPBE": 1.3, "ωB97M-V on a cluster": 1.04}], "agreement": {"margin": 0.03, "all methods but RPBE and CCSD(T) on a cluster and ωB97M-V on a cluster": {"on_each_member's_sign": {"agree": 2, "disagree": 0}, "on_each_pair's_order": {"agree": 0, "disagree": 0, "too_close_to_tell": 1}}, "all methods": {"on_each_member's_sign": {"agree": 2, "disagree": 0}, "on_each_pair's_order": {"agree": 0, "disagree": 0, "too_close_to_tell": 1}}, "HSE06-D3(BJ) against r²SCAN+rVV10": {"on_each_member's_sign": {"agree": 2, "disagree": 0}, "on_each_pair's_order": {"agree": 0, "disagree": 0, "too_close_to_tell": 1}, "mean_difference": 0.06, "mean_absolute_difference_as_percent_of_the_mean_size": 6.7, "mean_absolute_difference_in_changes_between_members_as_percent_of_their_mean_size": 200.0}, "rev-vdW-DF2 against r²SCAN+rVV10": {"on_each_member's_sign": {"agree": 2, "disagree": 0}, "on_each_pair's_order": {"agree": 0, "disagree": 0, "too_close_to_tell": 1}, "mean_difference": 0.045, "mean_absolute_difference_as_percent_of_the_mean_size": 5.0, "mean_absolute_difference_in_changes_between_members_as_percent_of_their_mean_size": 100.0}, "RPBE against r²SCAN+rVV10": {"on_each_member's_sign": {"agree": 2, "disagree": 0}, "on_each_pair's_order": {"agree": 0, "disagree": 0, "too_close_to_tell": 1}, "mean_difference": 0.2, "mean_absolute_difference_as_percent_of_the_mean_size": 24.6, "mean_absolute_difference_in_changes_between_members_as_percent_of_their_mean_size": 1466.7}}}, {"quantity": "the saddle's energy from the gas, in eV", "methods_and_checks": [{"for": ["(OH)"], "about": "Plane-wave PAW DFT on slabs in VASP 6.6.1, with no zero-point terms. A learned potential proposed the structures, r²SCAN+rVV10 converged them, and any other method is a single point on those. Where 17 saddles from the same search were set against experiments, mostly for small molecules on silicon and metals, r²SCAN+rVV10's energy from the gas was off by 0.38 eV on average (70% of their mean size), and too low in 16. Against seven measured activation energies of eliminations from silanes, halodisilanes and germanes in the gas, r²SCAN+rVV10 with zero-point terms was off by 0.18 eV on average (8%), and missed our mark on the changes between like reactions (0.28 eV off, or about 100% of their mean size). On those molecules ωB97M-V (7%) and CCSD(T) (5%) met our marks. The highest step of one atom's removal didn't predict the measured activation energies of eight whole etches of Si and SiO₂, and missed our mark. Three of those, all by halogens or their atoms, had a stage for which no path to a stable product was found, and the other five were off by 0.8 eV on average (about 80%). These checks, and any counts of repeated searches, are from calculations in our DFT code, another code. The quickest 26 of 28 steps that were searched afresh in both codes had the same sort of outcome, though in one a search found only a part of the path. Their r²SCAN+rVV10 barriers and other energies differed by a mean 0.018 eV (under 2%), and by at most 0.05 eV but for two reaction energies (0.13 and 0.28 eV), whose searches probably found different products. The other 2 weren't compared. RPBE has no dispersion term, so can put a state that dispersion binds, as it does a large adsorbed molecule, far too high. The methods' agreement is therefore also counted without it."}, {"for": ["F"], "about": "Plane-wave PAW DFT on slabs in VASP 6.6.1, with no zero-point terms. A learned potential proposed the structures, r²SCAN+rVV10 converged them, and any other method is a single point on those. Where 17 saddles from the same search were set against experiments, mostly for small molecules on silicon and metals, r²SCAN+rVV10's energy from the gas was off by 0.38 eV on average (70% of their mean size), and too low in 16. Against seven measured activation energies of eliminations from silanes, halodisilanes and germanes in the gas, r²SCAN+rVV10 with zero-point terms was off by 0.18 eV on average (8%), and missed our mark on the changes between like reactions (0.28 eV off, or about 100% of their mean size). On those molecules ωB97M-V (7%) and CCSD(T) (5%) met our marks. The highest step of one atom's removal didn't predict the measured activation energies of eight whole etches of Si and SiO₂, and missed our mark. Three of those, all by halogens or their atoms, had a stage for which no path to a stable product was found, and the other five were off by 0.8 eV on average (about 80%). These checks, and any counts of repeated searches, are from calculations in our DFT code, another code. The quickest 26 of 28 steps that were searched afresh in both codes had the same sort of outcome, though in one a search found only a part of the path. Their r²SCAN+rVV10 barriers and other energies differed by a mean 0.018 eV (under 2%), and by at most 0.05 eV but for two reaction energies (0.13 and 0.28 eV), whose searches probably found different products. The other 2 weren't compared. RPBE has no dispersion term, so can put a state that dispersion binds, as it does a large adsorbed molecule, far too high. The methods' agreement is therefore also counted without it. A value “on a cluster” is a hybrid's on the slab, corrected to the named method on a cluster that is cut from it, and so isn't independent of that hybrid's."}], "members": [{"member": "(OH)", "note": "Its own record lists a doubt.", "r²SCAN+rVV10": 0.42, "HSE06-D3(BJ)": 0.45, "rev-vdW-DF2": 0.47, "RPBE": 0.89}, {"member": "F", "note": "Its own record lists a doubt.", "r²SCAN+rVV10": 0.46, "CCSD(T) on a cluster": 0.76, "HSE06-D3(BJ)": 0.55, "rev-vdW-DF2": 0.55, "RPBE": 1.3, "ωB97M-V on a cluster": 0.63}], "agreement": {"margin": 0.03, "all methods but RPBE and CCSD(T) on a cluster and ωB97M-V on a cluster": {"on_each_member's_sign": {"agree": 2, "disagree": 0}, "on_each_pair's_order": {"agree": 1, "disagree": 0}}, "all methods": {"on_each_member's_sign": {"agree": 2, "disagree": 0}, "on_each_pair's_order": {"agree": 1, "disagree": 0}}, "HSE06-D3(BJ) against r²SCAN+rVV10": {"on_each_member's_sign": {"agree": 2, "disagree": 0}, "on_each_pair's_order": {"agree": 1, "disagree": 0}, "mean_difference": 0.06, "mean_absolute_difference_as_percent_of_the_mean_size": 13.6, "mean_absolute_difference_in_changes_between_members_as_percent_of_their_mean_size": 150.0}, "rev-vdW-DF2 against r²SCAN+rVV10": {"on_each_member's_sign": {"agree": 2, "disagree": 0}, "on_each_pair's_order": {"agree": 1, "disagree": 0}, "mean_difference": 0.07, "mean_absolute_difference_as_percent_of_the_mean_size": 15.9, "mean_absolute_difference_in_changes_between_members_as_percent_of_their_mean_size": 100.0}, "RPBE against r²SCAN+rVV10": {"on_each_member's_sign": {"agree": 2, "disagree": 0}, "on_each_pair's_order": {"agree": 1, "disagree": 0}, "mean_difference": 0.655, "mean_absolute_difference_as_percent_of_the_mean_size": 148.9, "mean_absolute_difference_in_changes_between_members_as_percent_of_their_mean_size": 925.0}}}, {"quantity": "the adsorption energy, in eV", "methods_and_checks": [{"for": ["(OH)"], "about": "Plane-wave PAW DFT on slabs in VASP 6.6.1, with no zero-point terms. A learned potential proposed the structures, r²SCAN+rVV10 converged them, and any other method is a single point on those. Where 17 saddles from the same search were set against experiments, mostly for small molecules on silicon and metals, r²SCAN+rVV10's energy from the gas was off by 0.38 eV on average (70% of their mean size), and too low in 16. Against seven measured activation energies of eliminations from silanes, halodisilanes and germanes in the gas, r²SCAN+rVV10 with zero-point terms was off by 0.18 eV on average (8%), and missed our mark on the changes between like reactions (0.28 eV off, or about 100% of their mean size). On those molecules ωB97M-V (7%) and CCSD(T) (5%) met our marks. The highest step of one atom's removal didn't predict the measured activation energies of eight whole etches of Si and SiO₂, and missed our mark. Three of those, all by halogens or their atoms, had a stage for which no path to a stable product was found, and the other five were off by 0.8 eV on average (about 80%). These checks, and any counts of repeated searches, are from calculations in our DFT code, another code. The quickest 26 of 28 steps that were searched afresh in both codes had the same sort of outcome, though in one a search found only a part of the path. Their r²SCAN+rVV10 barriers and other energies differed by a mean 0.018 eV (under 2%), and by at most 0.05 eV but for two reaction energies (0.13 and 0.28 eV), whose searches probably found different products. The other 2 weren't compared. RPBE has no dispersion term, so can put a state that dispersion binds, as it does a large adsorbed molecule, far too high. The methods' agreement is therefore also counted without it."}, {"for": ["F"], "about": "Plane-wave PAW DFT on slabs in VASP 6.6.1, with no zero-point terms. A learned potential proposed the structures, r²SCAN+rVV10 converged them, and any other method is a single point on those. Where 17 saddles from the same search were set against experiments, mostly for small molecules on silicon and metals, r²SCAN+rVV10's energy from the gas was off by 0.38 eV on average (70% of their mean size), and too low in 16. Against seven measured activation energies of eliminations from silanes, halodisilanes and germanes in the gas, r²SCAN+rVV10 with zero-point terms was off by 0.18 eV on average (8%), and missed our mark on the changes between like reactions (0.28 eV off, or about 100% of their mean size). On those molecules ωB97M-V (7%) and CCSD(T) (5%) met our marks. The highest step of one atom's removal didn't predict the measured activation energies of eight whole etches of Si and SiO₂, and missed our mark. Three of those, all by halogens or their atoms, had a stage for which no path to a stable product was found, and the other five were off by 0.8 eV on average (about 80%). These checks, and any counts of repeated searches, are from calculations in our DFT code, another code. The quickest 26 of 28 steps that were searched afresh in both codes had the same sort of outcome, though in one a search found only a part of the path. Their r²SCAN+rVV10 barriers and other energies differed by a mean 0.018 eV (under 2%), and by at most 0.05 eV but for two reaction energies (0.13 and 0.28 eV), whose searches probably found different products. The other 2 weren't compared. RPBE has no dispersion term, so can put a state that dispersion binds, as it does a large adsorbed molecule, far too high. The methods' agreement is therefore also counted without it. A value “on a cluster” is a hybrid's on the slab, corrected to the named method on a cluster that is cut from it, and so isn't independent of that hybrid's."}], "members": [{"member": "(OH)", "note": "Its own record lists a doubt.", "r²SCAN+rVV10": -0.5, "HSE06-D3(BJ)": -0.49, "rev-vdW-DF2": -0.47, "RPBE": 0.14}, {"member": "F", "note": "Its own record lists a doubt.", "r²SCAN+rVV10": -0.42, "CCSD(T) on a cluster": -0.4, "HSE06-D3(BJ)": -0.42, "rev-vdW-DF2": -0.38, "RPBE": 0.12, "ωB97M-V on a cluster": -0.41}], "agreement": {"margin": 0.03, "all methods but RPBE and CCSD(T) on a cluster and ωB97M-V on a cluster": {"on_each_member's_sign": {"agree": 2, "disagree": 0}, "on_each_pair's_order": {"agree": 1, "disagree": 0}}, "all methods": {"on_each_member's_sign": {"agree": 0, "disagree": 2}, "on_each_pair's_order": {"agree": 0, "disagree": 0, "too_close_to_tell": 1}}, "HSE06-D3(BJ) against r²SCAN+rVV10": {"on_each_member's_sign": {"agree": 2, "disagree": 0}, "on_each_pair's_order": {"agree": 1, "disagree": 0}, "mean_difference": 0.005, "mean_absolute_difference_as_percent_of_the_mean_size": 1.1, "mean_absolute_difference_in_changes_between_members_as_percent_of_their_mean_size": 12.5}, "rev-vdW-DF2 against r²SCAN+rVV10": {"on_each_member's_sign": {"agree": 2, "disagree": 0}, "on_each_pair's_order": {"agree": 1, "disagree": 0}, "mean_difference": 0.035, "mean_absolute_difference_as_percent_of_the_mean_size": 7.6, "mean_absolute_difference_in_changes_between_members_as_percent_of_their_mean_size": 12.5}, "RPBE against r²SCAN+rVV10": {"on_each_member's_sign": {"agree": 0, "disagree": 2}, "on_each_pair's_order": {"agree": 0, "disagree": 0, "too_close_to_tell": 1}, "mean_difference": 0.59, "mean_absolute_difference_as_percent_of_the_mean_size": 128.3, "mean_absolute_difference_in_changes_between_members_as_percent_of_their_mean_size": 125.0}}}, {"quantity": "the reaction energy, in eV", "methods_and_checks": [{"for": ["(OH)"], "about": "Plane-wave PAW DFT on slabs in VASP 6.6.1, with no zero-point terms. A learned potential proposed the structures, r²SCAN+rVV10 converged them, and any other method is a single point on those. Where 17 saddles from the same search were set against experiments, mostly for small molecules on silicon and metals, r²SCAN+rVV10's energy from the gas was off by 0.38 eV on average (70% of their mean size), and too low in 16. Against seven measured activation energies of eliminations from silanes, halodisilanes and germanes in the gas, r²SCAN+rVV10 with zero-point terms was off by 0.18 eV on average (8%), and missed our mark on the changes between like reactions (0.28 eV off, or about 100% of their mean size). On those molecules ωB97M-V (7%) and CCSD(T) (5%) met our marks. The highest step of one atom's removal didn't predict the measured activation energies of eight whole etches of Si and SiO₂, and missed our mark. Three of those, all by halogens or their atoms, had a stage for which no path to a stable product was found, and the other five were off by 0.8 eV on average (about 80%). These checks, and any counts of repeated searches, are from calculations in our DFT code, another code. The quickest 26 of 28 steps that were searched afresh in both codes had the same sort of outcome, though in one a search found only a part of the path. Their r²SCAN+rVV10 barriers and other energies differed by a mean 0.018 eV (under 2%), and by at most 0.05 eV but for two reaction energies (0.13 and 0.28 eV), whose searches probably found different products. The other 2 weren't compared. RPBE has no dispersion term, so can put a state that dispersion binds, as it does a large adsorbed molecule, far too high. The methods' agreement is therefore also counted without it."}, {"for": ["F"], "about": "Plane-wave PAW DFT on slabs in VASP 6.6.1, with no zero-point terms. A learned potential proposed the structures, r²SCAN+rVV10 converged them, and any other method is a single point on those. Where 17 saddles from the same search were set against experiments, mostly for small molecules on silicon and metals, r²SCAN+rVV10's energy from the gas was off by 0.38 eV on average (70% of their mean size), and too low in 16. Against seven measured activation energies of eliminations from silanes, halodisilanes and germanes in the gas, r²SCAN+rVV10 with zero-point terms was off by 0.18 eV on average (8%), and missed our mark on the changes between like reactions (0.28 eV off, or about 100% of their mean size). On those molecules ωB97M-V (7%) and CCSD(T) (5%) met our marks. The highest step of one atom's removal didn't predict the measured activation energies of eight whole etches of Si and SiO₂, and missed our mark. Three of those, all by halogens or their atoms, had a stage for which no path to a stable product was found, and the other five were off by 0.8 eV on average (about 80%). These checks, and any counts of repeated searches, are from calculations in our DFT code, another code. The quickest 26 of 28 steps that were searched afresh in both codes had the same sort of outcome, though in one a search found only a part of the path. Their r²SCAN+rVV10 barriers and other energies differed by a mean 0.018 eV (under 2%), and by at most 0.05 eV but for two reaction energies (0.13 and 0.28 eV), whose searches probably found different products. The other 2 weren't compared. RPBE has no dispersion term, so can put a state that dispersion binds, as it does a large adsorbed molecule, far too high. The methods' agreement is therefore also counted without it. A value “on a cluster” is a hybrid's on the slab, corrected to the named method on a cluster that is cut from it, and so isn't independent of that hybrid's."}], "members": [{"member": "(OH)", "note": "Its own record lists a doubt. It's to the lowest product found. The path's own is -1.45 eV in r²SCAN+rVV10. ", "r²SCAN+rVV10": -1.66, "HSE06-D3(BJ)": -1.71, "rev-vdW-DF2": -1.4, "RPBE": -0.93}, {"member": "F", "note": "Its own record lists a doubt. It's to the lowest product found. The path's own is -1.20 eV in r²SCAN+rVV10.", "r²SCAN+rVV10": -1.31, "HSE06-D3(BJ)": -1.33, "rev-vdW-DF2": -1.07, "RPBE": -0.66}], "agreement": {"margin": 0.03, "all methods but RPBE": {"on_each_member's_sign": {"agree": 2, "disagree": 0}, "on_each_pair's_order": {"agree": 1, "disagree": 0}}, "all methods": {"on_each_member's_sign": {"agree": 2, "disagree": 0}, "on_each_pair's_order": {"agree": 1, "disagree": 0}}, "HSE06-D3(BJ) against r²SCAN+rVV10": {"on_each_member's_sign": {"agree": 2, "disagree": 0}, "on_each_pair's_order": {"agree": 1, "disagree": 0}, "mean_difference": -0.035, "mean_absolute_difference_as_percent_of_the_mean_size": 2.4, "mean_absolute_difference_in_changes_between_members_as_percent_of_their_mean_size": 8.6}, "rev-vdW-DF2 against r²SCAN+rVV10": {"on_each_member's_sign": {"agree": 2, "disagree": 0}, "on_each_pair's_order": {"agree": 1, "disagree": 0}, "mean_difference": 0.25, "mean_absolute_difference_as_percent_of_the_mean_size": 16.8, "mean_absolute_difference_in_changes_between_members_as_percent_of_their_mean_size": 5.7}, "RPBE against r²SCAN+rVV10": {"on_each_member's_sign": {"agree": 2, "disagree": 0}, "on_each_pair's_order": {"agree": 1, "disagree": 0}, "mean_difference": 0.69, "mean_absolute_difference_as_percent_of_the_mean_size": 46.5, "mean_absolute_difference_in_changes_between_members_as_percent_of_their_mean_size": 22.9}}}]}